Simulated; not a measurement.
{"formula": "SmBi", "space_group": "Fm-3m", "property": "relaxed structure and formation energy", "method": {"name": "r²SCAN+rVV10", "program": "our DFT code", "known_error": "On compounds with a large volume per atom in our tests, it missed measured formation enthalpies by 0.06 eV per atom and volumes by 1.7% on average. Its competing phases and elements may have used one too. Put on one zero, their energies agreed within 0.13 meV per atom in nine of ten, but about one magnetic run in fifty ended in another state."}, "notes": ["A learned potential took the relaxation's first steps, and DFT finished it. No distortion of lower symmetry was looked for, except any that an order of spins or orbitals brings, so the crystal may be unstable against one.", "The values with spin–orbit coupling rest on a further run, with no atom moved. All the others leave it out. In our tests on six compounds, our DFT code and VASP differed by 0.01 eV per atom on average in the coupling's effect on the formation energy. The coupling's change in the states at the Fermi level is from a coarse mesh of k-points, which in our tests left it up to 0.06 per eV per atom off.", "The hull is built from a list of measured and predicted phases of these elements, in the same method. Most of those were relaxed by a learned potential and then loosely by DFT, which in a few left the potential's cell as it was.", "The states at the Fermi level are averaged over about 0.1 eV.", "Sm is calculated as trivalent, with its 4f electrons held in the core, so their moment and levels are left out. Its PAW file is pslibrary's, regenerated with an added f projector that was set by agreement with VASP.", "Its values with spin–orbit coupling are our DFT code's without it, plus the changes that VASP finds in r²SCAN, since our DFT code can't add it with our PAW files that hold 4f electrons in the core."], "structure": {"cell": {"a": 6.387}, "sites": [["Sm", "4a", 0, 0, 0], ["Bi", "4b", 0.5, 0.5, 0.5]], "relaxed_in": "r²SCAN+rVV10", "before_relaxation": {"source": "a measured one from the Crystallography Open Database", "space_group": "Fm-3m", "cell": {"a": 6.362}, "sites": [["Sm", "4a", 0, 0, 0], ["Bi", "4b", 0.5, 0.5, 0.5]]}}, "values": {"formation_energy_eV_per_atom": -1.188, "energy_above_hull_meV_per_atom": 0, "band_gap_eV": 0.0, "states_at_fermi_level_per_eV_per_atom": 0.12, "unenhanced_sommerfeld_coefficient_mJ_per_K2_per_mol_of_atoms": 0.28, "density_g_per_cm3": 9.16, "volume_Å3_per_atom": 32.57, "magnetic_order_without_4f_moments": "none", "formation_energy_with_spin_orbit_eV_per_atom": -1.172, "band_gap_with_spin_orbit_eV": 0.0, "states_at_fermi_level_with_spin_orbit_per_eV_per_atom": 0.16, "dimensions_of_bonding": 3, "is_polar": false, "nearest_neighbours_Å": {"Sm–Bi": 3.19}, "neighbours": {"Sm": "6 Bi at 3.19 Å [octahedron]", "Bi": "6 Sm at 3.19 Å [octahedron]"}, "lowest_mixture_of_other_formulas": [{"formula": "Sm4Bi3", "space_group": "I-43d", "share_of_atoms": 0.7, "formation_energy_eV_per_atom": -1.018, "structure_is_from": "the Materials Project"}, {"formula": "SmBi2", "space_group": "Cmce", "share_of_atoms": 0.3, "formation_energy_eV_per_atom": -0.757, "structure_is_by_analogy": true}], "energy_above_that_mixture_meV_per_atom": -248}, "measured": ["Measured at an unlisted temperature: a = 6.362 Å (Wyckoff, Crystal Structures, volume 1, 1963; COD 9008715). The relaxed volume is 1.2% larger.", "The measured enthalpy of formation is −1.119 ± 0.021 eV per atom, at 300 K, by direct isoperibolic calorimetry, taken here to be of the form with space group Fm-3m (Borzone et al., Journal of Phase Equilibria, 1993).", "The measured magnetic order is antiferromagnetic, down to 1.8 K, by magnetic susceptibility, on a single crystal (Sakhya et al., arXiv:2012.05459, 2020). The calculation holds the 4f electrons of Sm in the core, and so leaves out their moments.", "The measured Néel temperature is about 9 K, by magnetic susceptibility, on a single crystal (Sakhya et al., arXiv:2005.01268, 2020). The calculation holds the 4f electrons of Sm in the core, and so leaves out their moments.", "The measured bulk modulus is 68 ± 3 GPa, at room temperature, by x-ray diffraction under pressure, on a powder (Hayashi et al., Journal of Physics: Conference Series, 2010).", "A measured enthalpy of formation is usually for about 298 K, and from the elements in their standard states. It includes zero-point motion and the heat that the compound and its elements take up from 0 K, which a calculated formation energy leaves out.", "A real order can be non-collinear, or repeat over a longer distance than any of the few arrangements that are calculated.", "Measured: formation enthalpy -215.9 kJ/mol (powder, 300 K, direct isoperibolic reaction calorimetry).", "Measured: volume 32.19 Å³/atom (diffraction)."], "notes_on_the_results": {"notes": ["The formation energy is relative to rhombohedral Sm (with weak antiferromagnetic 5d moments in r²SCAN+rVV10; another order or stacking of that metal may lie slightly lower) and rhombohedral Bi.", "An estimate puts this formula's other structure higher. It rests on a stored DFT result in VASP's r²SCAN, shifted by a fit to the scale of our DFT code's r²SCAN+rVV10. Only the shift depends on a structure that a learned potential relaxed. The nearest is in space group P4/mmm, and is estimated to lie about 300 meV per atom higher.", "The relaxed crystal is itself among the listed phases, one from the Materials Project, and the Materials Project or the COD lists a sample in its space group.", "Formation energies here have false steps from one lanthanide to the next. The energy above the hull mostly cancels these steps. These calculations overstate the lanthanides' contraction. In our r²SCAN tests against measured cells, insulators' volumes were typically 2% too large with Pr or Nd and 1 to 2% too small with Dy to Tm, against 0.5% too large with Y, La or Lu.", "No lower state came from starting with parallel spins.", "Its electrons could fill whole bands, but these overlap the next by at least 1.08 eV.", "In r²SCAN+rVV10 the crystal came out without moments, but a metal with much Sm can have a lower state with weak 5d moments, as the element has. Its formation energy, and any height above the hull, would then be slightly too high."]}, "run_times": {"relaxation_and_ground_state": ["Our DFT code, r²SCAN+rVV10 single point, 4 runs (2 atoms): from 4 s (1,024 k-points, light settings) to 6 s (1,024 k-points, spin-polarised, light settings) on 4 vCPUs (AMD EPYC), summing to 21 s.", "Our DFT code, r²SCAN+rVV10 relaxation, 2 runs (2 atoms): 7 s (11×11×11 k-mesh, 4 steps) and 8 s (15×15×15 k-mesh, 3 steps) on 4 vCPUs (AMD EPYC).", "Our DFT code, r²SCAN+rVV10 single point with band energies (2 atoms, 9×9×9 k-mesh, bands at 132 k-points): 6 s on 4 vCPUs (AMD EPYC)."]}}